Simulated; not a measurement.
{"molecule": "Al(O2CH)", "what": "The cross section and rate for the ionisation of (formato)aluminium by electrons, with its polarisability, in the gas", "formula": "CHAlO2", "ligands": {"O2CH": "formato"}, "about": "Each species is calculated as one molecule in vacuum, in its lowest form found. Molecules are chosen to fill series, and some have never been made.", "series": ["The ions of M(O2CH), in the gas", "The ions of AlX, in the gas", "The ions of AlMeₙ(O2CH), in the gas", "The ions of Al(O2CH)ₙ, in the gas"], "method": {"structure": "The lowest form found of the neutral, a singlet, from starts that the learned potential OrbMol-v2 proposed. It was relaxed in ωB97X-D3(BJ), in PySCF.", "cross_section": "The binary-encounter-Bethe (BEB) model of Kim and Rudd (Phys. Rev. A 50, 3954), a formula with no fitted constant, on the binding and kinetic energies of Hartree–Fock orbitals from PySCF 2.15.1. Those are in def2-TZVP. The level with the largest share (95%) of the orbital that ωB97X-D3(BJ)'s ion lacks is moved to ωB97M-V's vertical ionisation energy, as is any that lies above that, and the others keep Hartree–Fock's energies, which are often too deep. The rates depend strongly on those levels, so they're rougher than the peak. It's the total over all the ions that a collision gives, but leaves out excitation followed by autoionisation. Orbitals of like energies are listed together. Atoms beyond Ne have that basis uncontracted, and SBKJC core potentials, after Huo and Kim (Chem. Phys. Lett. 319, 576). Ionisation from those cores is left out.", "on_G₀W₀'s_levels": "The same sum, on ωB97X-D3(BJ)'s orbitals in that basis, with their binding energies from PySCF's G₀W₀ (density-fitted, by analytic continuation), and with no level moved. Each estimates a band of the photoelectron spectrum, without spin–orbit coupling, though beyond about 20 eV a real band often breaks up into satellites. Levels that DFT puts deeper than 40 eV only keep DFT's energies, and are marked so. A level's make-up is Löwdin's, in the free atoms' orbitals.", "dipole_and_polarisability": "ωB97M-V without its VV10 term, in PySCF, with all electrons in x2c-TZVPPall and diffuse functions. The polarisability is the electronic part alone, from the dipole in small static fields."}, "checks_against_measurements": ["On 13 measured peak cross sections of main-group molecules (etchants, CO2 and halides of Si, Ga, Ge and Sn), BEB on Hartree–Fock's levels is off by a mean of 1.54 Å² (20.6%), and it misses the limits that were set beforehand (20% in values, 50% in their differences, and 85% of those with the right sign). Its mean signed error is -9.8%, and its largest is 3.71 Å². Its differences between related molecules are 38% off, and 10 of the 11 that are clearly not zero have the right sign. On those 13, BEB on G₀W₀'s levels is off by 22.7%, and misses the limits too. On 7 more (alcohols, oxides of nitrogen and C2H2), which are too few to judge, the two are off by 12.5% and 20.6%, or 16.1% and 19.5% with a rough value for SiMe4.", "The rates, and the cross sections away from the peak, aren't checked.", "On 240 measured photoelectron bands up to 20 eV, of 50 small closed-shell molecules with no metal (matched in order), G₀W₀ is off by a mean of 0.24 eV (1.6%) and at most 1.0 eV, which passes the limit of 3% that was set beforehand. On 58 measured first bands of closed shells, many with heavy atoms, G₀W₀ is off by a mean of 0.15 eV (1.3%) and at most 0.5 eV, which passes the limit of 3% that was set beforehand. Radicals' aren't checked.", "On 16 measured polarisabilities (of hydrides, halides, three metallocenes and OsO4), ωB97M-V is off by a mean of 0.31 Å³ (3.6%), which passes the limit of 6% that was set beforehand, as do its trends. It had no case like this one, so this counts as unchecked."], "vertical_ionisation_energy_eV": {"ωB97M-V": 8.64, "PBE0-D3(BJ)": 8.49, "r²SCAN-D4": 8.33, "B2GP-PLYP-D3(BJ)": 8.5, "CCSD(T)": 8.63}, "Hartree–Fock_orbitals_[binding_eV,kinetic_eV,electrons]": [[8.2, 14.3, 2, "moved to the ionisation energy"], [13.3, 61.2, 2], [14.0, 66.2, 2], [15.2, 46.2, 2], [17.6, 46.0, 2], [18.9, 60.9, 2], [20.1, 57.5, 2], [23.6, 47.2, 2], [36.9, 77.4, 2], [40.3, 67.0, 2], [310.6, 436.1, 2], [560.2, 794.4, 4]], "BEB_cross_section_Å²": {"10 eV": 0.396, "12 eV": 0.955, "15 eV": 1.73, "20 eV": 3.1, "30 eV": 5.2, "50 eV": 6.9, "70 eV": 7.3, "100 eV": 7.15, "200 eV": 5.79, "500 eV": 3.48, "1000 eV": 2.13}, "its_peak": {"eV": 76, "Å²": 7.31}, "BEB_rate_coefficient_for_Maxwellian_electrons_m³_per_s": {"kT = 2 eV": {"value": 4.5e-16, "with_the_methods'_highest_and_lowest_ionisation_energies": [4.5e-16, 5.5e-16]}, "kT = 3 eV": {"value": 2.6e-15, "with_the_methods'_highest_and_lowest_ionisation_energies": [2.6e-15, 3.1e-15]}, "kT = 5 eV": {"value": 1.3e-14, "with_the_methods'_highest_and_lowest_ionisation_energies": [1.3e-14, 1.4e-14]}, "kT = 10 eV": {"value": 5.6e-14, "with_the_methods'_highest_and_lowest_ionisation_energies": [5.6e-14, 6e-14]}}, "on_G₀W₀'s_levels": {"G₀W₀_levels_[binding_eV,kinetic_eV,electrons,make-up]": [[8.6, 18.7, 2, "64% Al 3s"], [12.3, 65.7, 4, "98% O 2p"], [14.0, 44.0, 2, "53% O 2p, 21% Al 3s"], [16.1, 45.6, 2, "60% O 2p, 36% C 2p"], [16.9, 62.0, 2, "72% O 2p"], [17.7, 60.7, 2, "60% O 2p"], [21.2, 45.4, 2, "24% C 2p, 23% O 2p"], [31.2, 78.8, 2, "68% O 2s, 26% C 2p"], [34.4, 67.2, 2, "53% O 2s, 23% C 2s"], [283.9, 435.5, 2, "99% C 1s", "DFT's"], [523.6, 793.8, 4, "100% O 1s", "DFT's"]], "BEB_cross_section_Å²": {"10 eV": 0.354, "12 eV": 0.854, "15 eV": 1.79, "20 eV": 3.42, "30 eV": 5.78, "50 eV": 7.71, "70 eV": 8.15, "100 eV": 7.98, "200 eV": 6.45, "500 eV": 3.86, "1000 eV": 2.36}, "its_peak": {"eV": 76, "Å²": 8.16}, "BEB_rate_coefficient_for_Maxwellian_electrons_m³_per_s": {"kT = 2 eV": 4.3e-16, "kT = 3 eV": 2.6e-15, "kT = 5 eV": 1.4e-14, "kT = 10 eV": 6.2e-14}, "agreement": "Its first level, at 8.63 eV, is within 1% of ωB97M-V's vertical ionisation energy. Its peak is 12% above that on Hartree–Fock's levels, and its rate at kT = 3 eV is 1% above theirs."}, "in_ωB97M-V": {"dipole_moment_D": 1.18, "mean_polarisability_Å³": 8.31}, "atoms_in_ωB97X-D3(BJ)_Å": "Al 0.000 0.000 0.000; O 0.030 1.834 -0.871; C -0.475 1.308 -1.903; O -0.723 0.069 -1.898; H -0.697 1.918 -2.789", "run_times": ["ωB97X-D3(BJ) relaxations of a neutral species, with its vibrations, and its single points in four functionals and with spin–orbit coupling, and its ions at that structure, its Hartree–Fock orbitals and its dipole in small fields, in PySCF (5 atoms): 208 s on 4 vCPUs (Intel Xeon).", "ωB97X-D3(BJ) single points of a neutral and its cation, with the neutral's Hartree–Fock orbitals and G0W0 levels, in PySCF (5 atoms): 36 s on 4 vCPUs (Intel Xeon)."]}